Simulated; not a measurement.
{"formula": "Ca5Ga2As6", "space_group": "Pbam", "property": "spin–orbit splittings at the band edges", "method": {"name": "r²SCAN with spin–orbit coupling", "program": "dft", "known_error": "In our tests on 11 semiconductors with no atom heavier than tellurium, r²SCAN's split-off energies were typically 5% under the measured ones (in Carrier and Wei, arXiv:cond-mat/0403409), while its gaps are usually too narrow, and its spin splittings have had only one test against measurement (Sakano et al., arXiv:1205.3005)."}, "notes": ["The bands, and so the gap, were made self-consistent with spin–orbit coupling, with no atom moved.", "The crystal has an inversion, which with time reversal keeps every level twofold, so no band's spins are split.", "Coordinates of k are in the reciprocal axes of the conventional cell."], "caution": "The crystal's structure or ground state is in some doubt; see the notes after the results.", "structure": {"cell": {"a": 11.38, "b": 13.171, "c": 4.144}, "sites": [["Ca", "2a", 0, 0, 0], ["Ca", "4g", 0.0888, 0.2518, 0], ["Ca", "4g", 0.175, 0.5145, 0], ["Ga", "4h", 0.1723, 0.7121, 0.5], ["As", "4g", 0.1613, 0.8185, 0], ["As", "4h", 0.019, 0.407, 0.5], ["As", "4h", 0.1561, 0.0976, 0.5]], "relaxed_in": "r²SCAN", "starting_structure": "a measured one from the Crystallography Open Database"}, "values": {"r²SCAN_gap_without_the_coupling_eV": 0.38, "r²SCAN_gap_with_the_coupling_eV": 0.37, "valence_top_at": "near k = (0, 0.46, 0)", "conduction_bottom_at": "near k = (0, 0.42, 0)", "valence_spin_splitting_meV": 0, "valence_spin_splitting_coefficient_α_eV_Å": 0, "conduction_spin_splitting_meV": 0, "conduction_spin_splitting_coefficient_α_eV_Å": 0}, "ground_state": {"method": "r²SCAN", "program": "dft", "energy_above_hull_meV_per_atom": 0, "magnetic_order": "none"}, "notes_on_the_results": {"notes": ["Without the coupling, neither edge is a threefold level that lies clear of the other bands, so no split-off energy is given.", "The remaining notes are on the crystal's structure and ground state.", "In r²SCAN, a gap as narrow as this crystal's is often half the real one, or less."]}, "run_times": {"this_property": ["r²SCAN+SOC single point with band energies (26 atoms, 24 k-points, with a search for the band edges over many further k-points): 40 s on 16 vCPUs (AMD EPYC)."]}}